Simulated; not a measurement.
{"formula": "Ag2O", "space_group": "Cmcm", "property": "orbital make-up of the electronic states", "method": {"name": "r²SCAN, with Löwdin's projections of the states", "program": "our DFT code", "known_error": "In our tests on 61 crystals, our DFT code and VASP agreed within 0.05 eV on a centre and 1 point on a share nine times in ten, but another choice of orbitals often changes a share by 10 to 60% of itself, and typically moves a centre by 0.1 eV, or by 0.3 for an early metal's d and 0.7 for a metal's p."}, "notes": ["Our DFT code projects the states on free atoms' orbitals, made orthogonal by Löwdin's method, and our own script averages over energy, so counts and shares are approximate.", "A shell's centre is the mean energy of the middle 80% of its filled states, over all its element's atoms, and its marks are the means around their 10% and 90% points. Its count includes its share of the bonds, so a formally empty shell has one too.", "What a shell has below the lowest energy that is counted, as in the 2s bands of N, O and F, is left out, so its count can be short.", "Energies are from the valence-band top, and states are counted down to −12 eV. A shell may have gaps between its marks, so its centre is a mean and needn't be a level. Weight in a distant band can pull a mark far out, and the centre too.", "The shares of the highest filled and the lowest empty state are means over any states that are degenerate with them. Those within 0.3 eV can differ, since a flatter band nearby can outweigh that state.", "The rest of the states lies in shells that aren't named, such as most elements' outer s, or in no orbital, as between the atoms. Most metals' empty p shells aren't projected on, so their neighbours' counts and shares take in part of that weight.", "The remaining notes are on the crystal's structure and ground state.", "r²SCAN puts Cu's and Ag's filled d levels too high, so such a compound's gap is typically 0.8 to 1.5 eV too narrow, and can close."], "structure": {"cell": {"a": 4.432, "b": 5.726, "c": 7.445}, "sites": [["Ag", "4a", 0, 0, 0], ["Ag", "4c", 0, 0.3985, 0.25], ["O", "4c", 0, 0.8259, 0.25]], "relaxed_in": "r²SCAN", "starting_structure": "a calculated one from the Open Quantum Materials Database"}, "values": {"filled_shells": {"Ag 4d": {"electrons_per_atom": 9.8, "centre_eV": -3.54, "lower_mark_eV": -5.3, "upper_mark_eV": -1.8}, "O 2p": {"electrons_per_atom": 5.1, "centre_eV": -3.74, "lower_mark_eV": -6.1, "upper_mark_eV": -0.9}}, "shares_within_0.3_eV_of_the_valence_band_top_percent": {"O 2p": 50, "Ag 4d": 45, "the rest": 6}, "shares_within_0.3_eV_of_the_conduction_band_bottom_percent": {"O 2p": 34, "Ag 4d": 34, "the rest": 32}, "shares_of_the_highest_filled_state_percent": {"O 2p": 54, "Ag 4d": 44, "the rest": 3}, "shares_of_the_lowest_empty_state_percent": {"Ag 4d": 37, "O 2p": 34, "the rest": 29}}, "ground_state": {"method": "r²SCAN", "program": "our DFT code", "energy_above_hull_meV_per_atom": 29, "magnetic_order": "none"}, "notes_on_the_results": {"notes": ["The remaining notes are on the crystal's structure and ground state.", "The crystal lies 29 meV per atom above another structure of this formula, a measured one (COD 1010486) in space group Pn-3m."]}, "run_times": {"this_property": ["Our DFT code, r²SCAN single point with density of states (6 atoms, 256 k-points, 2,048-point k-mesh for the density of states): 9 s on 16 vCPUs (Intel Xeon)."]}}